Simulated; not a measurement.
{"material": "Pb(111) on PdSi(111) (MnP structure)", "family": "metal films on silicides and a germanide", "design": {"metal": "Pb(111)", "substrate": "PdSi(111)"}, "interface": "Pb(111) on PdSi(111) (MnP structure)", "metal_structure": "fcc", "model": "A clean film on a clean face, at 0 K. It is strained to a common cell with at least six of its atoms to a layer, and never to a smaller one or a multiple of that, even where the two lattices match, so it usually meets the face at many different sites. The work of adhesion is the work to part them, or twice the metal's surface energy if that is less. The contact angle follows from it by the Young–Dupré equation.", "method": "r²SCAN+rVV10 with PAW at 450 eV, in the DFT code. The learned potential PET-MAD searched for the face's reconstruction and the film's placing, and DFT relaxed the lowest that it found, with the ceramic's lower half held and the film's outer layers rigid. There is no dipole correction. Each material's crystal and surface energy, and an insulator's band edges, were calculated once beforehand, and aren't among this design's timed runs.", "check_against_measurements": {"summary": "No measurement of wetting was found for these crystals, so the values are unchecked. On insulating oxides and halides, the same method's changes were 0.73 J/m² off, against 0.84 for predicting none.", "properties": {}}, "work_of_adhesion_J_per_m2": 0.93, "work_to_part_J_per_m2": 1.39, "work_to_part_before_sides_relax_J_per_m2": 1.6, "work_to_part_by_PET_MAD_J_per_m2": 1.08, "given_back_as_sides_relax_J_per_m2": {"film": 0.14, "ceramic": 0.07}, "contact_angle_degrees": 0, "metal_surface_energy_J_per_m2": 0.47, "ceramic_surface_energy_mean_of_both_faces_J_per_m2": 1.53, "first_layer_above_highest_ceramic_atom_angstrom": 1.89, "first_layer_to_nearest_ceramic_atom": {"Pb–Pd": {"least_angstrom": 2.76, "mean_angstrom": 2.92, "film_atoms": 8, "film_atoms_near_the_least": 8, "near_means_within_angstrom": 0.35}, "Pb–Si": {"least_angstrom": 2.94, "mean_angstrom": 3.17, "film_atoms": 8, "film_atoms_near_the_least": 6, "near_means_within_angstrom": 0.35}}, "in_the_top_angstrom_of_a_cell_of_the_bare_face": "3 Pd and 3 Si", "area_angstrom2": 88.9, "film_principal_strains": [0.0441, 0.0012], "angle_as_laid_between_film_shortest_in_plane_bond_and_face_shortest_repeat_degrees": 13.6, "k_mesh": [4, 2, 1], "crystals": ["PdSi is indexed in Pnma, with a = 5.577 Å, b = 3.423 Å, c = 6.132 Å, as DFT relaxed it. It started from the Crystallography Open Database's entry 1527349, which PET-MAD relaxed first."], "structure_relaxed_by_PET_MAD": {"cell_angstrom": [[-1.79, 6.791, 0.0], [-13.087, 0.0, 0.0], [0.0, 0.0, 31.192]], "elements": ["Pd", "Pd", "Si", "Si", "Pd", "Pd", "Si", "Si", "Si", "Si", "Pd", "Pd", "Si", "Si", "Pd", "Pd", "Pd", "Pd", "Si", "Si", "Pd", "Pd", "Si", "Si", "Si", "Si", "Pd", "Pd", "Si", "Si", "Pd", "Pd", "Pd", "Pd", "Si", "Si", "Pd", "Pd", "Si", "Si", "Si", "Si", "Pd", "Pd", "Si", "Si", "Pd", "Pd", "Pd", "Pd", "Si", "Si", "Pd", "Pd", "Si", "Si", "Si", "Si", "Pd", "Pd", "Si", "Si", "Pd", "Pd", "Pb", "Pb", "Pb", "Pb", "Pb", "Pb", "Pb", "Pb", "Pb", "Pb", "Pb", "Pb", "Pb", "Pb", "Pb", "Pb", "Pb", "Pb", "Pb", "Pb", "Pb", "Pb", "Pb", "Pb", "Pb", "Pb", "Pb", "Pb", "Pb", "Pb", "Pb", "Pb"], "positions_angstrom": [[-3.423, 3.592, 5.5], [-9.966, 3.592, 5.5], [-5.716, 2.995, 5.893], [-12.259, 2.995, 5.893], [-7.438, 4.768, 6.27], [-13.981, 4.768, 6.27], [-3.303, 5.844, 6.107], [-9.846, 5.844, 6.107], [-5.684, 6.466, 6.26], [-12.228, 6.466, 6.26], [-6.4, 0.726, 6.483], [-12.944, 0.726, 6.483], [-1.65, 2.385, 6.56], [-8.193, 2.385, 6.56], [-4.016, 1.803, 7.497], [-10.559, 1.803, 7.497], [-4.998, 4.532, 7.792], [-11.541, 4.532, 7.792], [-7.373, 4.095, 8.524], [-13.917, 4.095, 8.524], [-2.596, 5.825, 8.733], [-9.14, 5.825, 8.733], [-4.996, 6.716, 8.867], [-11.539, 6.716, 8.867], [-5.778, 0.869, 8.886], [-12.322, 0.869, 8.886], [-1.641, 1.796, 9.082], [-8.184, 1.796, 9.082], [-3.394, 3.502, 9.277], [-9.938, 3.502, 9.277], [-5.802, 3.022, 10.056], [-12.345, 3.022, 10.056], [-6.727, 5.759, 10.35], [-13.268, 5.758, 10.344], [-2.611, 5.292, 11.13], [-9.151, 5.291, 11.133], [-2.556, 0.239, 11.337], [-9.098, 0.238, 11.342], [-4.977, 1.13, 11.517], [-11.517, 1.124, 11.52], [-0.979, 2.086, 11.568], [-7.524, 2.089, 11.565], [-3.415, 2.976, 11.7], [-9.96, 2.966, 11.697], [-5.157, 4.71, 11.924], [-11.694, 4.709, 11.902], [-7.559, 4.272, 12.663], [-14.107, 4.274, 12.651], [-0.15, 0.192, 12.948], [-6.703, 0.186, 12.964], [-4.358, 6.458, 13.77], [-10.867, 6.407, 13.785], [-4.285, 1.352, 13.961], [-10.805, 1.306, 13.972], [-6.812, 2.309, 14.186], [-13.36, 2.312, 14.222], [-2.625, 3.099, 14.243], [-9.163, 3.011, 14.225], [-5.14, 4.081, 14.255], [-11.69, 4.066, 14.218], [-6.87, 5.878, 14.601], [-13.427, 5.832, 14.6], [-2.686, 5.359, 15.108], [-9.172, 5.241, 15.079], [-12.077, 7.519, 16.908], [-11.044, 4.122, 17.072], [-15.557, 7.874, 16.89], [-14.364, 4.459, 17.335], [-17.177, 2.128, 16.842], [-18.049, 5.511, 17.017], [-7.678, 3.361, 16.947], [-8.627, 6.919, 17.285], [-10.147, 8.12, 20.025], [-9.102, 4.713, 19.934], [-11.801, 1.98, 19.84], [-12.534, 5.502, 19.995], [-15.268, 2.632, 19.991], [-16.026, 6.11, 19.932], [-18.659, 3.655, 19.909], [-19.569, 7.033, 19.963], [-6.319, 1.771, 22.832], [-7.214, 5.167, 22.832], [-9.814, 2.62, 22.832], [-10.71, 6.016, 22.832], [-13.31, 3.469, 22.832], [-14.205, 6.864, 22.832], [-16.805, 4.318, 22.832], [-17.701, 7.713, 22.832], [-12.173, 7.43, 25.692], [-11.278, 4.035, 25.692], [-15.669, 8.279, 25.692], [-14.774, 4.884, 25.692], [-17.374, 2.337, 25.692], [-18.269, 5.733, 25.692], [-7.782, 3.186, 25.692], [-8.678, 6.582, 25.692]]}, "structure_relaxed_by_DFT": {"cell_angstrom": [[-1.79, 6.791, 0.0], [-13.087, 0.0, 0.0], [0.0, 0.0, 31.192]], "elements": ["Pd", "Pd", "Si", "Si", "Pd", "Pd", "Si", "Si", "Si", "Si", "Pd", "Pd", "Si", "Si", "Pd", "Pd", "Pd", "Pd", "Si", "Si", "Pd", "Pd", "Si", "Si", "Si", "Si", "Pd", "Pd", "Si", "Si", "Pd", "Pd", "Pd", "Pd", "Si", "Si", "Pd", "Pd", "Si", "Si", "Si", "Si", "Pd", "Pd", "Si", "Si", "Pd", "Pd", "Pd", "Pd", "Si", "Si", "Pd", "Pd", "Si", "Si", "Si", "Si", "Pd", "Pd", "Si", "Si", "Pd", "Pd", "Pb", "Pb", "Pb", "Pb", "Pb", "Pb", "Pb", "Pb", "Pb", "Pb", "Pb", "Pb", "Pb", "Pb", "Pb", "Pb", "Pb", "Pb", "Pb", "Pb", "Pb", "Pb", "Pb", "Pb", "Pb", "Pb", "Pb", "Pb", "Pb", "Pb", "Pb", "Pb"], "positions_angstrom": [[-3.423, 3.592, 5.5], [-9.966, 3.592, 5.5], [-5.716, 2.995, 5.893], [-12.259, 2.995, 5.893], [-7.438, 4.768, 6.27], [-13.981, 4.768, 6.27], [-3.303, 5.844, 6.107], [-9.846, 5.844, 6.107], [-5.684, 6.466, 6.26], [-12.228, 6.466, 6.26], [-6.4, 0.726, 6.483], [-12.944, 0.726, 6.483], [-1.65, 2.385, 6.56], [-8.193, 2.385, 6.56], [-4.016, 1.803, 7.497], [-10.559, 1.803, 7.497], [-4.998, 4.532, 7.792], [-11.541, 4.532, 7.792], [-7.373, 4.095, 8.524], [-13.917, 4.095, 8.524], [-2.596, 5.825, 8.733], [-9.14, 5.825, 8.733], [-4.996, 6.716, 8.867], [-11.539, 6.716, 8.867], [-5.778, 0.869, 8.886], [-12.322, 0.869, 8.886], [-1.641, 1.796, 9.082], [-8.184, 1.796, 9.082], [-3.394, 3.502, 9.277], [-9.938, 3.502, 9.277], [-5.802, 3.022, 10.056], [-12.345, 3.022, 10.056], [-6.736, 5.757, 10.337], [-13.283, 5.755, 10.335], [-2.602, 5.306, 11.137], [-9.136, 5.313, 11.14], [-2.571, 0.227, 11.317], [-9.112, 0.226, 11.326], [-4.988, 1.127, 11.508], [-11.528, 1.122, 11.509], [-1.012, 2.107, 11.537], [-7.558, 2.111, 11.534], [-3.421, 2.99, 11.681], [-9.974, 2.981, 11.696], [-5.192, 4.699, 11.907], [-11.73, 4.707, 11.879], [-7.584, 4.29, 12.693], [-14.137, 4.281, 12.699], [-0.185, 0.215, 12.933], [-6.737, 0.212, 12.961], [-4.386, 6.492, 13.753], [-10.898, 6.443, 13.781], [-4.336, 1.383, 13.936], [-10.874, 1.326, 13.96], [-6.823, 2.333, 14.141], [-13.385, 2.326, 14.188], [-2.706, 3.117, 14.248], [-9.244, 3.032, 14.201], [-5.183, 4.117, 14.244], [-11.714, 4.078, 14.192], [-6.901, 5.92, 14.613], [-13.455, 5.854, 14.588], [-2.738, 5.384, 15.085], [-9.214, 5.256, 15.059], [-12.12, 7.576, 16.853], [-11.09, 4.232, 17.013], [-15.708, 7.891, 16.803], [-14.376, 4.45, 17.241], [-17.19, 1.905, 16.854], [-18.011, 5.43, 16.989], [-7.68, 3.29, 16.802], [-8.696, 6.948, 17.219], [-10.14, 8.079, 19.956], [-9.111, 4.663, 19.832], [-11.889, 1.934, 19.703], [-12.657, 5.52, 19.95], [-15.268, 2.649, 19.916], [-16.036, 6.142, 19.852], [-18.771, 3.753, 19.824], [-19.702, 7.049, 19.925], [-6.303, 1.728, 22.629], [-7.198, 5.124, 22.629], [-9.798, 2.577, 22.629], [-10.693, 5.972, 22.629], [-13.294, 3.426, 22.629], [-14.189, 6.821, 22.629], [-16.789, 4.275, 22.629], [-17.684, 7.67, 22.629], [-12.157, 7.387, 25.489], [-11.262, 3.992, 25.489], [-15.652, 8.236, 25.489], [-14.757, 4.841, 25.489], [-17.358, 2.294, 25.489], [-18.253, 5.69, 25.489], [-7.766, 3.143, 25.489], [-8.661, 6.538, 25.489]]}, "work_of_adhesion_is_capped": "The calculated work to part is larger than the metal's own work of cohesion, so the work of adhesion is the latter. The work to part is the interface's, and a margin of under about 0.1 J/m² doesn't settle which would break first.", "run_times": ["search of a film's placings with PET-MAD (96 atoms): 82 s on 16 vCPUs (AMD EPYC).", "r²SCAN+rVV10 relaxation of a slab, 5 runs (32 to 96 atoms): 37 to 255 s each on 16 vCPUs (Intel Xeon)."]}